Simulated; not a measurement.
{"formula": "CuMg2InS4", "space_group": "I-42m", "property": "Seebeck coefficient against doping and temperature", "of": {"carriers": "electrons"}, "method": {"name": "Boltzmann equation at a constant relaxation time, on r²SCAN's bands with spin–orbit coupling", "program": "The DFT code and BoltzTraP2 26.3.1"}, "notes": ["BoltzTraP2 interpolated the bands from 120 k-points that symmetry leaves distinct, and misses further points near the edges by about 1 meV.", "Each mass is that of one parabolic band with as many electrons and the same conductivity or Seebeck coefficient.", "The values without an axis are for grains of all orientations side by side.", "While one sign of carrier conducts, the coefficient depends on how the relaxation time changes with energy, and not on its length. The second set of values has scattering in proportion to the density of states, which in doped crystals missed measurements by more, nearly always falling short, and sometimes had the wrong sign.", "The highest power factor is sought among the dopings of 10¹⁷ to 10²¹ per cm³ that give the coefficient the carriers' own sign, and leave the Fermi level within 0.5 eV of the gap.", "Doping only moves the Fermi level in the static crystal's bands, which is crude at 10²¹ per cm³. Phonon drag and polarons are left out, and whether the crystal can be so doped or so heated isn't calculated.", "The remaining notes are on the crystal's structure and ground state.", "r²SCAN puts Cu's and Ag's filled d levels too high, so such a compound's gap is typically 0.6 to 1.1 eV too narrow, and can close."], "caution": "Some of these results are doubtful; see the notes after them.", "values": {"net_doping_per_cm3": [1e+18, 1e+19, 1e+20, 1e+21], "seebeck_coefficient_microvolt_per_K": {"300 K": [-308, -133, -37, null], "600 K": [-401, -211, -72, null], "900 K": [-458, -265, -107, null]}, "seebeck_coefficient_with_scattering_by_density_of_states_microvolt_per_K": {"300 K": [-256, -92, -13, null], "600 K": [-344, -158, -30, null], "900 K": [-396, -204, -50, null]}, "seebeck_coefficient_by_axis_microvolt_per_K": {"a": {"300 K": [-308, -133, -37, null], "600 K": [-401, -211, -73, null], "900 K": [-458, -265, -108, null]}, "c": {"300 K": [-309, -133, -37, null], "600 K": [-401, -212, -72, null], "900 K": [-457, -264, -105, null]}}, "conductivity_over_relaxation_time_1e18_per_ohm_m_s": {"300 K": [0.11, 1.1, 8.6, null], "600 K": [0.1, 1.0, 8.3, null], "900 K": [0.096, 0.94, 7.9, null]}, "conductivity_over_relaxation_time_by_axis_1e18_per_ohm_m_s": {"a": {"300 K": [0.12, 1.1, 9.0, null], "600 K": [0.11, 1.1, 8.8, null], "900 K": [0.1, 0.99, 8.4, null]}, "c": {"300 K": [0.1, 0.98, 7.7, null], "600 K": [0.094, 0.91, 7.5, null], "900 K": [0.086, 0.84, 7.1, null]}}, "undoped_seebeck_coefficient_microvolt_per_K": {"900 K": -726}, "undoped_seebeck_coefficient_with_scattering_by_density_of_states_microvolt_per_K": {"900 K": -765}, "undoped_seebeck_coefficient_by_axis_microvolt_per_K": {"a": {"900 K": -707}, "c": {"900 K": -772}}, "undoped_conductivity_over_relaxation_time_1e18_per_ohm_m_s": {"900 K": 0.0014}, "undoped_conductivity_over_relaxation_time_by_axis_1e18_per_ohm_m_s": {"a": {"900 K": 0.0015}, "c": {"900 K": 0.0012}}, "undoped_carriers_of_each_sign_per_cm3": {"900 K": 1.4e+16}, "fermi_level_above_the_conduction_band_bottom_eV": {"300 K": [-0.02, 0.06, 0.28, null], "600 K": [-0.11, 0.03, 0.27, null], "900 K": [-0.22, -0.03, 0.25, null]}, "conductivity_mass_in_electron_masses": {"300 K": [0.25, 0.26, 0.33, null], "600 K": [0.27, 0.28, 0.34, null], "900 K": [0.29, 0.3, 0.36, null]}, "seebeck_mass_in_electron_masses": {"300 K": [0.23, 0.24, 0.26, null], "600 K": [0.24, 0.25, 0.27, null], "900 K": [0.25, 0.26, 0.28, null]}, "highest_power_factor_over_relaxation_time_1e10_W_per_m_K2_s": {"300 K": 1.9, "600 K": 5.2, "900 K": 9.3}, "doping_at_that_power_factor_per_cm3": {"300 K": 1e+19, "600 K": 3e+19, "900 K": 6e+19}, "seebeck_coefficient_at_that_power_factor_microvolt_per_K": {"300 K": -133, "600 K": -138, "900 K": -137}, "gap_of_these_bands_eV": 1.5}, "structure": {"cell": {"a": 5.609, "c": 11.159}, "sites": [["Cu", "2a", 0, 0, 0], ["Mg", "4d", 0, 0.5, 0.25], ["In", "2b", 0, 0, 0.5], ["S", "8i", 0.2385, 0.2385, 0.1223]], "relaxed_in": "r²SCAN", "starting_structure": "a calculated one, made by putting other elements into a structure from the Materials Project or the Crystallography Open Database and relaxing it with the learned potential PET-OMat"}, "ground_state": {"method": "r²SCAN", "program": "dft", "energy_above_hull_meV_per_atom": 28, "magnetic_order": "none"}, "notes_on_the_results": {"notes": ["The bands have a gap of 1.50 eV, against a gap of 1.53 eV without spin–orbit coupling.", "Within 0.3 eV of their bottom, the conduction bands have minima at Γ (one valley).", "The undoped values hang on the gap, and the coefficient above all on the assumption that electrons and holes have the same relaxation time. At 900 K they hold only for a perfect crystal, since a real one's defects can outnumber so few carriers. At 900 K the coefficient can be tens of μV/K off, since the sums count no state over 18 kT from the Fermi level. At 300 and 600 K the gap is too wide for the sums to give them.", "A null Seebeck coefficient at one doping is where the Fermi level would lie over 0.5 eV beyond the gap, which wasn't calculated."], "on_the_method": {"known_error": "In our only tests with gaps over 1 eV in r²SCAN, on three oxides and TiCoSb, whose gaps reach 2.2 eV, it fell short of all 14 measured coefficients, typically by a third."}}, "run_times": {"this_property": ["r²SCAN+SOC single point with band energies, 3 runs (8 atoms, 75 k-points): from 12 s (bands at 30 k-points) to 22 s (bands at 78 k-points) on 16 vCPUs (AMD EPYC), summing to 48 s.", "BoltzTraP2, band interpolation and Boltzmann transport (8 atoms, 12 bands, 120 irreducible k-points): 6 s on 4 vCPUs (Intel Xeon).", "BoltzTraP2, band interpolation and search for valleys (8 atoms, 12 bands, 120 irreducible k-points): 3 s on 4 vCPUs (Intel Xeon).", "Together these used 13 vCPU-minutes."]}}